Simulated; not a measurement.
{"formula": "Sc2Te3", "space_group": "Fddd", "property": "point defect", "of": {"defect": "Al on Sc's site", "site": ["Sc", "16g", 0.125, 0.125, 0.0428]}, "method": {"name": "r²SCAN+rVV10 supercell at one k-point, searched from several starting structures in PBEsol, corrected for its size, and set against HSE06's band edges, with the energies of the states that are stable or nearly so from a larger supercell of 120 atoms", "program": "VASP 6.6.1, with our DFT code for the band edges and the permittivity, and pydefect 0.10.1 for the correction", "known_error": "This sort of defect wasn't checked systematically, but donors' levels deeper than 0.1 eV were 0.4 eV from measured ones on average, and anion vacancies' 0.6 eV; formation energies were 0.5 eV off for Schottky and Frenkel pairs, nearly all in halides, and a like calculation of neutral oxygen vacancies was 0.8 eV off; those tests had no larger supercell."}, "notes": ["An electron that might trap itself beside it wasn't sought. Only the nearest neighbours are listed, so longer bonds may be left out. An element's sites are numbered in the order in which the structure lists them.", "The remaining notes are on the crystal's structure and ground state.", "With spin–orbit coupling a gap in r²SCAN+rVV10 is usually too narrow, so it needn't be nearer the real one than the gap without."], "caution": "Some of these results are doubtful; see the notes after them.", "values": {"host_band_gap_eV": 0.6, "stable_charges": [0], "transition_levels": [], "formation_energy_with_fermi_level_at_valence_band_top_eV": {"0": 0.51}, "formation_energy_with_fermi_level_in_mid_gap_eV": 0.51, "growth_for_these_energies": {"favours_the_defect": "most", "chemical_potentials_from_elements_at_0_K_eV": {"Al": -0.2, "Sc": -2.49}, "in_equilibrium_with": ["solid Al₂Te₃ from the Materials Project"]}}, "structure": {"origin_choice": 2, "cell": {"a": 8.255, "b": 11.661, "c": 24.681}, "sites": [["Sc", "16g", 0.125, 0.125, 0.0428], ["Sc", "16g", 0.125, 0.125, 0.3746], ["Te", "16e", 0.378, 0.125, 0.125], ["Te", "32h", 0.1247, 0.3749, 0.5419]], "relaxed_in": "r²SCAN+rVV10", "starting_structure": "a measured one from the Crystallography Open Database"}, "ground_state": {"method": "r²SCAN+rVV10", "program": "our DFT code", "energy_above_hull_meV_per_atom": 0, "magnetic_order": "none"}, "notes_on_the_results": {"notes": ["Charges from +2 to −2 were calculated, in a supercell of 60 atoms whose images lie 11.7 Å apart. There, at one mean-value k-point, away from Γ, VASP relaxed 54 defect structures with PBEsol, and then, with r²SCAN+rVV10, the best at each charge that the defect held. A relaxation stops, often at its first step in the second functional, once it is predicted to gain under 4 meV more in the first or 8 meV in the second, and that gain is counted. One that runs out of steps may have up to 50 meV left. The size correction (after Kumagai and Oba) uses a static permittivity of 22 to 23 by axis, from our DFT code's perturbation theory with r²SCAN. That functional gives this crystal a direct gap of only 0.26 eV, so the permittivity is a rough one, from a coarse k-mesh that avoids the points of high symmetry. Each of two sites of Sc had its own search through the charges. The numbers here are for the site Sc1, on which the defect costs least in r²SCAN+rVV10, to within 0.1 eV, in mid-gap.", "Aligned by the mean electrostatic potential, HSE06's valence-band top lies 0.14 eV below r²SCAN+rVV10's, and its conduction-band bottom 0.22 eV above r²SCAN+rVV10's, whose gap is 0.24 eV with the supercell's settings. Spin–orbit coupling is left out, and may narrow that gap by up to a few tenths of an eV. Unless it is said below, a deep level stays put while those edges move, so its depth changes by that edge's shift.", "With r²SCAN+rVV10, VASP also relaxed the states that are stable or nearly so in a larger supercell, of 120 atoms whose images lie 16.0 Å apart, and corrected them likewise. That changed their energies by −0.01 eV at 0. The results include those changes, while the structures and any other state's energy are the first cell's. Counting from the valence-band top, the first cell alone gave no level in the gap.", "The defect is neutral at every Fermi level, with no level in the gap.", "At a charge of 0, it has 6 Te at 2.74 to 3.09 Å, where Sc had 6 Te at 2.92 Å.", "The levels on the other site are only for information, and are from r²SCAN+rVV10's energies in the first supercell, counted from HSE06's valence-band top. On Sc2 it costs 0.13 eV more in mid-gap, and has no level in the gap.", "Another form of this crystal is 1 meV per atom lower, so this one may be unstable to a distortion that this supercell can't hold.", "The remaining notes are on the crystal's structure and ground state.", "In r²SCAN+rVV10, a gap as narrow as this crystal's is often half the real one, or less."]}, "run_times": {"this_property": ["Our DFT code, r²SCAN single point (20 atoms, 25 k-points): 12 s on 4 vCPUs (AMD EPYC).", "Our DFT code, r²SCAN single point (20 atoms, 96 k-points): 12 s on 16 vCPUs (AMD EPYC).", "Our DFT code, r²SCAN single point with band energies, 2 runs (20 atoms, 48 k-points): 14 s (bands at 18 k-points) and 26 s (bands at 63 k-points) on 16 vCPUs (AMD EPYC).", "Our DFT code, HSE06 single point with band energies, 2 runs (20 atoms, 32 k-points): 2.6 min (bands at 4 k-points) and 3.7 min (bands at 1 k-point) on 32 vCPUs (AMD EPYC).", "Our DFT code, r²SCAN single point with band energies (20 atoms, 32 k-points, bands at 4 k-points): 3 s on one H100 GPU.", "Our DFT code, r²SCAN DFPT permittivity and Born charges with their ground state (20 atoms, 15 k-points): 76 s on one H100 GPU.", "Our DFT code, r²SCAN DFPT Γ-point phonons with their ground state (20 atoms, 15 k-points): 39 min on 16 vCPUs (AMD EPYC).", "pydefect, finite-size charge corrections, 48 runs: 2 to 3 s each on 4 vCPUs (AMD EPYC), summing to 1.7 min.", "Its runs, timed or not, include those on the perfect crystal, and any on an element, but not those behind its hull of competing phases."]}}